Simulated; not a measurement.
{"formula": "Ca2SiO4", "space_group": "P2_1/c", "property": "point defect", "of": {"defect": "interstitial Ca"}, "method": {"name": "r²SCAN supercell at one k-point, searched from several starting structures in PBEsol, relaxed in VASP, given its energies by single points in our DFT code, corrected for its size, and set against HSE06's band edges", "program": "VASP 6.6.1 for the supercells' structures, with our DFT code for their energies, our DFT code for the band edges and the permittivity, and pydefect 0.10.1 for the correction", "known_error": "This sort of defect wasn't checked systematically, but donors' levels deeper than 0.1 eV were 0.4 eV from measured ones on average, and anion vacancies' 0.6 eV; formation energies were 0.5 eV off for Schottky and Frenkel pairs, nearly all in halides, and a like calculation of neutral oxygen vacancies was 0.8 eV off. All those tests but the oxygen vacancies' had VASP's energies for the supercells, and not our DFT code's. The cells weren't relaxed again in our DFT code, which would usually change the energies only slightly. A capture's relaxation and emission peak are more sensitive to that."}, "notes": ["Charges from +2 to −4 were calculated, in a supercell of 112 atoms whose images lie 11.5 Å apart. There, at one mean-value k-point, away from Γ, VASP relaxed 15 defect structures with PBEsol, and then, with r²SCAN, the best at each charge that the defect held. A relaxation stops, often at its first step in the second functional, once it is predicted to gain under 4 meV more in the first or 8 meV in the second, and that gain is counted. One that runs out of steps may have up to 50 meV left. The size correction (after Kumagai and Oba) uses a static permittivity of 11.0 to 13.6 by axis.", "Only its likeliest places were calculated, so a lower one may have been missed. Only the nearest neighbours are listed, so longer bonds may be left out. HSE06 often makes so wide a gap too narrow, by a few tenths of an eV or, in the widest, by over 2 eV, so levels may lie further from one edge or both than is given, and one just inside the true gap may be missed. The edges' error also passes into the formation energies of charged states, and of those with a shallow or localised carrier.", "The remaining notes are on the crystal's structure and ground state.", "A real form can lie above another if it is made at high pressure or temperature. DFT can also misrank two forms, as r²SCAN puts rutile above anatase, and hcp Co above bcc.", "The gap in r²SCAN is typically 20 to 30% too narrow, by our tests."], "caution": "Some of these results are doubtful; see the notes after them.", "structure": {"cell": {"a": 5.505, "b": 6.738, "c": 10.387, "beta": 117.03}, "sites": [["Ca", "4e", 0.017, 0.0023, 0.2985], ["Ca", "4e", 0.2952, 0.6562, 0.5688], ["Si", "4e", 0.3494, 0.2184, 0.5817], ["O", "4e", 0.1499, 0.1679, 0.1375], ["O", "4e", 0.2752, 0.1704, 0.9271], ["O", "4e", 0.2755, 0.5138, 0.0583], ["O", "4e", 0.3287, 0.7501, 0.3066]], "relaxed_in": "r²SCAN", "starting_structure": "a measured one from the Crystallography Open Database"}, "values": {"host_band_gap_eV": 6.64, "stable_charges": null, "transition_levels": [{"charges": "+2/0", "above_valence_band_eV": 5.31, "below_conduction_band_eV": 1.33}], "formation_energy_with_fermi_level_at_valence_band_top_eV": {"+2": -4.24, "+1": 1.18, "0": 6.38}, "formation_energy_with_fermi_level_in_mid_gap_eV": 2.4, "growth_for_these_energies": {"favours_the_defect": "most", "chemical_potentials_from_elements_at_0_K_eV": {"Ca": -1.28}, "in_equilibrium_with": ["solid CaO from the Materials Project", "solid CaSi₂ from the Materials Project"]}, "opposite_growth": {"chemical_potentials_from_elements_at_0_K_eV": {"Ca": -5.54}, "in_equilibrium_with": ["O₂ gas at 1000 K and 1 bar", "solid Ca₈Si₅O₁₈ from the Materials Project"], "adds_to_formation_energy_eV": 4.26}, "capture_of_a_carrier": {"charge_before": 0, "captures": "hole", "zero_phonon_line_eV": 5.19, "relaxation_energy_eV": 2.73, "mean_phonon_energy_meV": 45, "huang_rhys_factor": 60.8, "classical_barrier_to_nonradiative_capture_eV": 0.56, "emission_peak_if_radiative_eV": 2.47, "emission_width_at_300_K_eV": 0.98}}, "ground_state": {"method": "r²SCAN", "program": "our DFT code", "energy_above_hull_meV_per_atom": 14, "magnetic_order": "none"}, "notes_on_the_results": {"notes": ["Aligned by the mean electrostatic potential, HSE06's valence-band top lies 0.80 eV below r²SCAN's, and its conduction-band bottom 0.20 eV above r²SCAN's, whose gap is 5.64 eV with the supercell's settings. Unless it is said below, a deep level stays put while those edges move, so its depth changes by that edge's shift.", "The formation energies and levels are from single points in our DFT code with r²SCAN, at the same k-point, on the structures that VASP relaxed: the perfect cell's and the defect's at charges of +2, +1, 0, −1, −2, −3 and −4. The elements' energies are our DFT code's too, as the chemical potentials are. The structures, the spins, the orbitals that decide which states count and the relaxation that follows a capture are VASP's. So are r²SCAN's own gap and band edges above, and the energy by which the perfect crystal traps a carrier, which therefore compares only roughly with the energies here.", "The level (+2/0) takes more than one electron at once (negative U), and there the charge +1 lies 0.11 eV higher.", "At a charge of +2, it has 6 O at 2.14 to 2.41 Å. At a charge of 0, it has 5 O at 2.06 to 2.39 Å, and one O atom has moved 1.1 Å off its site. At a charge of −1, with one unpaired electron and 69% of the atoms' spin on two Ca, it has 5 O at 2.07 to 2.37 Å, and one O atom has moved 1.1 Å off its site. At a charge of −3, with one unpaired electron and 47% of the atoms' spin on two Ca, it has 6 O at 2.14 to 2.49 Å, and one O atom has moved 1.6 Å towards it.", "At a charge of −4 it or the atoms near it can rearrange, but the best such structure that was found didn't come out stable: it has 6 O at 2.21 to 2.46 Å and 1 Ca at 2.62 Å, and one O atom has moved 1.6 Å towards it.", "From its element at 0 K, whatever else that would form, it costs 1.28 eV less.", "At a charge of 0 the defect can capture a hole from the valence-band top, which frees 5.19 eV. The atoms then move, by 8.4 amu^½ Å in mass-weighted distance, and give 2.73 eV to phonons, so the emission peaks at 2.47 eV. Of that relaxation, 0.38 eV is the correction for the cell's size, mostly for the ions' polarisation beyond it. The motion and its forces are only those within the cell. By the forces that set off that motion, the phonons' mean energy is 45 meV, and so the Huang–Rhys factor is 61. That makes the band 0.82 eV wide at half its height in the cold, and 0.98 eV at 300 K. The two states' parabolas cross 0.56 eV up, which is the classical barrier to capture without light. Any error in HSE06's gap passes into these energies. This capture is at the level (+1/0), 5.19 eV above the valence-band top and 1.45 eV below the conduction-band bottom. That isn't among the levels above, since the state at a charge of +1 misses being stable by 0.11 eV where it comes nearest. In that state, with one unpaired electron and 45% of the atoms' spin on one Ca, it has 6 O at 2.17 to 2.54 Å, and one Ca atom has moved 0.8 Å away from it. Stiff modes rule the phonons' mean energy, so the Huang–Rhys factor is a lower bound. The hole is taken from its band's edge, though by this method it first traps itself in this crystal, by 1.17 eV, which would lower the zero-phonon line by as much. In our tests in GaN, this method's emission peaks were 0.15 to 0.9 eV too low.", "At a charge of −1 or −3 the defect has more electrons than its kind usually holds. The extra electrons may be trapped on the host's atoms beside it, and no run shows whether they would be lower if trapped far away.", "The closed shell at a charge of −2 came out unstable beside a stable open one, from whose structure it wasn't started. So a lower form or spin of it may have been missed, and its energy and levels aren't settled. A charge more negative than 0 would be unusual for this defect, and isn't counted. Whether a charge more negative than 0 is stable isn't known, since that turns on an energy that this method can't give.", "These numbers aren't settled, and are only for information. The charges that came out stable are +2, 0, −1 and −3. Counted from the valence-band top, the runs put the level (0/−1) at 6.09 eV and the level (−1/−3) at 6.30 eV.", "O₂ is taken as no richer than at 1000 K and 1 bar, and all else is at 0 K. With the Fermi level less than 2.12 eV above the valence-band top its energy is below zero, so it would form until it had pushed the Fermi level back.", "At one or more charges, the potentials at the distant atoms, on which the correction for the supercell's size is aligned, disagree among themselves. So that correction is unusually uncertain there, and the values that it's likeliest to spoil aren't given.", "The remaining notes are on the crystal's structure and ground state.", "The crystal lies 14 meV per atom above another structure of this formula, a measured one (COD 9014595) in space group Pnma."]}, "run_times": {"this_property": ["Our DFT code, r²SCAN single point, 9 runs: from 12 s (28 atoms, 30 k-points) to 3.4 min (113 atoms, 1 k-point, spin-polarised, charged cell) on 4 vCPUs, summing to 17 min.", "Our DFT code, HSE06 single point (28 atoms, 18 k-points): 55 s on 16 vCPUs (AMD EPYC).", "Our DFT code, r²SCAN single point with band energies (28 atoms, 72 k-points, bands at 4 k-points): 8 s on 16 vCPUs (AMD EPYC).", "Our DFT code, r²SCAN DFPT Γ-point phonons, permittivity and Born charges with their ground state (28 atoms, 30 k-points, further k-points of its own for the field's response): 61 s on 16 vCPUs (AMD EPYC).", "pydefect, finite-size charge corrections, 21 runs: 2 to 4 s each on 4 vCPUs (AMD EPYC), summing to 59 s.", "Its runs, timed or not, include those on the perfect crystal, and any on an element, but not those behind its hull of competing phases."]}}